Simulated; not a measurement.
{"formula": "Ag2PdO2", "space_group": "Immm", "property": "an insulator's quasiparticle gap, as photoemission measures it", "method": {"name": "G₀W₀, starting from the crystal as relaxed in r²SCAN", "program": "dft", "settings": {"start": "PBE"}, "in_general": "One step of many-body perturbation theory corrects a starting functional's band edges for screened exchange and correlation. Excitons, phonons and spin–orbit coupling, which usually lower absorption edges, are left out. Started from r²SCAN it averaged 0.1 eV above 24 simple solids' measured gaps, and started from HSE06 0.3, scattering by 0.2. From r²SCAN, shallow filled d levels left gaps too narrow, by 1.4 eV in CuCl and 0.5 in ZnO, probably partly because our basis is incomplete. The DFT code calculates the quasiparticle levels. Our own scripts extrapolate them in plane waves and k-points, interpolate the corrections onto the crystal's denser bands, and for heavy atoms may estimate spin–orbit coupling from its effect in r²SCAN."}, "structure": {"cell": {"a": 3.01, "b": 4.554, "c": 9.938}, "sites": [["Ag", "4i", 0, 0, 0.3576], ["Pd", "2a", 0, 0, 0], ["O", "4j", 0.5, 0, 0.1392]], "relaxed_in": "r²SCAN", "starting_structure": "a measured one from the Crystallography Open Database"}, "values": {"band_gap_by_G₀W₀_from_PBE_in_eV": null, "least_direct_gap_by_G₀W₀_from_PBE_in_eV": null, "excess_of_the_least_direct_gap_over_the_band_gap_by_G₀W₀_from_PBE_in_eV": null}, "notes_on_the_results": {"notes": ["G₀W₀ from PBE: no result, since PBE leaves this crystal with no gap, or one under 0.1 eV, and so would screen it as a metal. It counts as no value, but on 135 k-points and with nothing extrapolated, the start's gap was 0.11 eV, and G₀W₀'s was 0.56. But the starting bands overlap, or nearly, between those points."]}, "run_times": {"this_calculation": ["G₀W₀@PBE quasiparticle energies with their ground state (5 atoms, 135 k-points, 189 bands, 100 eV screening cutoff): 3.1 min on 4 vCPUs (AMD EPYC)."]}}